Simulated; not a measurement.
{"formula": "BaUNbO6", "space_group": "P-31c", "property": "band gap", "method": {"name": "HSE06, without phonons or spin–orbit coupling", "program": "dft", "known_error": "We have no test on such magnets, and in our tests on four magnetic dioxides of actinides HSE06 missed the measured gap by 0.3 eV on average."}, "notes": ["The least direct gap is taken within one spin.", "Spin–orbit coupling, which is left out, splits a partly filled f shell, and may change this gap markedly.", "The remaining notes are on the crystal's structure and ground state.", "The ground state's moments on uranium are the spins alone, without the orbital moments that spin–orbit coupling brings. The real moments on uranium, and their order, may be quite different, or they may vanish.", "r²SCAN+U can choose the wrong magnetic order, or give one to a crystal that really has none."], "caution": "The crystal's structure or ground state is in some doubt; see the notes after the results.", "structure": {"cell": {"a": 5.632, "c": 11.124}, "sites": [["Ba", "2b", 0, 0, 0], ["U", "2c", "1/3", "2/3", 0.25], ["Nb", "2d", "2/3", "1/3", 0.25], ["O", "12i", 0.0198, 0.3917, 0.6509]], "relaxed_in": "r²SCAN+U (U = 1 eV on uranium)", "starting_structure": "a calculated one from the Alexandria database"}, "values": {"band_gap_eV": 3.3, "gap_type": "indirect, but nearly direct", "valence_top_at": "Γ", "conduction_bottom_at": "M", "least_direct_gap_eV": 3.32, "least_direct_gap_at": "M", "band_gap_with_spin_orbit_eV": null, "sizes_of_the_largest_moments_within_atomic_spheres_μB": {"U": 0.88}}, "ground_state": {"method": "r²SCAN+U", "program": "dft", "energy_above_hull_meV_per_atom": 32, "band_gap_eV": 2.09, "band_gap_with_spin_orbit_eV": 1.91, "magnetic_order": "ferromagnetic", "kind_of_order_is_decided_in_this_method": false}, "notes_on_the_results": {"notes": ["Both edges belong to the majority spin.", "HSE06 with spin–orbit coupling isn't set up here for magnets. The change that the coupling makes in r²SCAN+U would leave a gap of 3.13 eV, but what it does to this partly filled shell there needn't hold in HSE06.", "The remaining notes are on the crystal's structure and ground state.", "The magnetic order is undecided, since the lowest states are too close to rank with confidence."]}, "run_times": {"this_property": ["HSE06 single point, 2 runs (18 atoms, 32 k-points, spin-polarised): 2.2 to 2.3 min each on 16 vCPUs (Intel Xeon).", "PBEsol+U single point, 2 runs (18 atoms, 12 k-points, spin-polarised): 15 to 19 s each on 4 vCPUs (Intel Xeon).", "PBEsol+U search for the lowest filling of the orbitals (18 atoms, 12 k-points, spin-polarised, light settings): 47 s on 4 vCPUs (Intel Xeon).", "Together these used 77 vCPU-minutes."]}}